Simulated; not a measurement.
{"compound": "W(iPr-amd)(C5Me5)(CO)2", "formula": "C20H32N2O2W", "g_per_mol": 516.3, "ligands_with_charges_guessed_from_their_bond_lengths": {"iPr-amd": "CC(C)N=C(C)[N-]C(C)C, bound by 2 N", "C5Me5": "Cc1c(C)c(C)[c-](C)c1C, bound by 5 C", "CO": "[C-]#[O+], bound by 1 C"}, "crystal": "The start is a measured structure (at 150 K, Philip P. Fontaine et al., 2010, doi:10.1021/ja100469f; COD 4102990). As it's used here, it's in P2_12_12_1 and is made of molecules, with 4 C20H32N2O2W in a primitive cell.", "method": "Plane-wave PAW DFT in VASP 6.6.1, at 520 eV, without spin–orbit coupling. rev-vdW-DF2 relaxed the crystal, with its cell and in its starting symmetry unless a mode at Γ proved clearly unstable, and the free molecule. r²SCAN-D4, r²SCAN+rVV10 and, in all but the dearest crystals, PBE0-D4 are single points on those structures. The compound is taken to stay this crystal and to evaporate whole: melting, other crystal forms, the loss of a ligand and decomposition weren't calculated, so a value doesn't show that it can be sublimed. Each molecule is in a cube that keeps it over 9 Å from its images, with a dipole correction. The crystal's k-mesh is 2×2×1 for its energies, in a primitive cell of 9.1×13.9×15.6 Å, and repeats over at least 10.5 Å for its relaxation. PBE0's exact exchange is cut off at 7 Å in both phases. No larger or smaller molecule was tried in the vapour. Its vibrations weren't calculated, so it has no vapour pressure, and the crystal's stability is untested.", "known_errors": ["In a check against measurements, rev-vdW-DF2 met our marks for enthalpies and temperatures, but missed our mark for changes between like compounds. They're mostly halides, carbonyls, cyclopentadienyls and β-diketonates, with no amide or alkoxide. Some vibrations, single points and gases' shapes were redone after its first scores.", "On 69 measured crystals the enthalpy's mean error was 13% in rev-vdW-DF2, 13% in r²SCAN-D4, 19% in r²SCAN+rVV10 and 11% in PBE0-D4, with biases of +8%, +3%, +17% and +3%. Part of that is the measurements', as two of one compound differ by 13% on average, in the 39 that have several. In rev-vdW-DF2 the change between 92 like pairs was off by 14 kJ/mol (81% of its mean size), with the right sign in 40 of the 53 changes of 10 kJ/mol or more.", "On 29, the kelvins at which a measured pressure is reached were off by 8%, 12%, 8% and 12%, in that order of methods, and the pressures by a mean 1.0, 1.6, 1.0 and 1.7 powers of ten. For the 16 metal-organics, hypothetical packings included, log10 of the calculated pressure over the measured one averaged +1.2, +1.9, +0.1 and +2.4, and 9 M(acac)3's entropies of sublimation were 12 to 20% too high, which r²SCAN+rVV10's high enthalpies offset.", "Hypothetical packings were off by 24% in 25 enthalpies and 15% in 6 temperatures, in rev-vdW-DF2. The worst temperature, ZrBr4's, was off by -44%.", "A second DFT program, our DFT code, repeated 44 early crystals' static energies on the same structures. It differed by a mean 1.5% in r²SCAN+rVV10, but was always lower in rev-vdW-DF2: by 4 to 7% for compounds with carbon, and by up to 18% for halides.", "In small crystals, 680 eV (six tested) or finer grids (five) moved the static energies by 0.6% at most. Another 3 Å on the least vacuum and the mesh's least repeat (eleven) moved them by up to 0.3%, or 2% in SbI3. A larger cell for the vibrations moved six crystals' entropies by up to 1.6%, and their lowest optical modes by up to 7%, but in 39 whose first cell had forces of over 0.04 eV/Å it moved the entropy by up to 6%, and in 17 of those a low mode by 10 to 58%. ", "For a random 30 early molecules of over 35 atoms, a longer search of the gas's shapes, from another seed, gained at most 0.6 kJ/mol (0.3% of the static energy). "], "spin": {"net_unpaired_electrons": "0", "about": "The lowest that was found in r²SCAN, for the molecule in its starting shape. It's held in both phases, with the crystal's molecules parallel.", "others_in_kJ_per_mol_above_it": {"2": 182}}, "sublimation": [{"change": "W(iPr-amd)(C5Me5)(CO)2, crystal → W(iPr-amd)(C5Me5)(CO)2, gas", "static_energy_kJ_per_mol": {"rev-vdW-DF2": 140.9, "r²SCAN-D4": 125.6, "r²SCAN+rVV10": 147.1, "PBE0-D4": 117.4, "range": "29.7 kJ/mol, 22% of their mean size"}, "enthalpy_at_298_K_kJ_per_mol_guessed_as_2RT_less": {"rev-vdW-DF2": 136.0, "r²SCAN-D4": 120.6, "r²SCAN+rVV10": 142.1, "PBE0-D4": 112.5, "range": "29.6 kJ/mol, 23% of their mean size"}}], "parts_of_the_first_static_energy_kJ_per_mol": {"parting_the_rigid_molecules_in_rev-vdW-DF2": 145.0, "their_relaxing_in_the_gas_in_rev-vdW-DF2": -4.1, "the_D4_term_of_r²SCAN-D4": 80.9, "the_D4_term_of_PBE0-D4": 126.8}, "in_rev-vdW-DF2": {"mean_bonds_Å": {"measured": {"W–C": 2.247, "W–N": 2.18}, "relaxed_crystal": {"W–C": 2.252, "W–N": 2.182}, "gas": {"W–C": 2.249, "W–N": 2.179}}, "crystal": {"density_g_per_cm3": 1.736, "short_contacts_between_molecules_Å": {"O···H": 2.46, "C···H": 2.74, "H···H": 2.25}, "space_group": "Pnma", "hall_symbol": "-P 2ac 2n", "cell_Å_and_degrees": [13.948, 15.579, 9.092, 90.0, 90.0, 90.0], "fractional_sites": "W 0.1628 0.7500 0.8771; O 0.3413 0.8715 0.8564; N 0.0927 0.8201 0.6994; C 0.2727 0.8261 0.8571; C 0.0961 0.9768 0.7419; C 0.1840 0.9121 0.5283; C 0.0206 0.7500 0.4747; C 0.2706 0.7500 0.2069; C 0.1451 0.9157 0.1293; C 0.9457 0.8493 0.9900; C 0.0962 0.9046 0.6290; C 0.0677 0.7500 0.6234; C 0.1763 0.7500 0.1277; C 0.1202 0.8250 0.0910; C 0.0297 0.7957 0.0340; H 0.0952 0.0395 0.6853; H 0.0324 0.9731 0.8126; H 0.1609 0.9741 0.8112; H 0.2502 0.9072 0.5939; H 0.1840 0.9742 0.4700; H 0.1849 0.8605 0.4457; H 0.0736 0.7500 0.3846; H 0.9750 0.6929 0.4620; H 0.2600 0.7500 0.3275; H 0.3135 0.8070 0.1789; H 0.1215 0.9612 0.0444; H 0.2229 0.9240 0.1430; H 0.1109 0.9348 0.2338; H 0.9231 0.8364 0.8761; H 0.9619 0.9180 0.9996; H 0.8840 0.8358 0.0623; H 0.0305 0.9120 0.5616"}, "gas": {"W(iPr-amd)(C5Me5)(CO)2": {"search": "The learned potential OrbMol-v2 relaxed 40 shaken starts, with any groups turned, and no other isomer tried. DFT relaxed the shape that it has in the crystal's start, and the potential's lowest. They ended within 0.3 kJ/mol.", "ligand_atoms_at_bonding_distance": "W has 7 C and 2 N", "dipole_D": 6.17, "structure_Å": "W 0.156 0.234 -0.075; O 2.999 1.112 0.901; O -0.141 3.198 0.895; N 0.293 -1.528 1.200; N -1.526 -0.320 1.196; C 1.917 0.754 0.581; C -0.050 2.061 0.577; C 2.439 -2.685 0.819; C 1.907 -1.696 3.069; C -3.423 1.208 0.807; C -2.312 1.106 3.060; C -1.474 -2.210 2.869; C 1.439 2.159 -2.525; C 2.558 -0.810 -2.348; C -1.732 2.039 -2.357; C 0.010 -2.785 -1.946; C -2.565 -1.075 -1.951; C 1.326 -2.364 1.813; C -2.698 0.310 1.804; C -0.912 -1.367 1.760; C 0.630 0.942 -2.190; C 1.135 -0.408 -2.100; C -0.810 0.884 -2.104; C 0.004 -1.289 -1.978; C -1.183 -0.500 -1.981; H 3.200 -3.317 1.300; H 2.048 -3.224 -0.054; H 2.928 -1.761 0.477; H 2.408 -0.754 2.803; H 2.644 -2.359 3.550; H 1.122 -1.468 3.805; H -4.302 1.666 1.284; H -3.765 0.638 -0.067; H -2.760 2.017 0.465; H -3.210 1.530 3.537; H -1.800 0.472 3.799; H -1.637 1.933 2.794; H -1.208 -1.806 3.859; H -2.570 -2.250 2.812; H -1.085 -3.236 2.815; H 2.457 2.090 -2.115; H 0.980 3.071 -2.118; H 1.524 2.283 -3.620; H 3.265 -0.093 -1.907; H 2.758 -0.851 -3.433; H 2.785 -1.800 -1.929; H -2.733 1.865 -1.941; H -1.346 2.969 -1.916; H -1.844 2.206 -3.443; H -0.438 -3.174 -1.016; H 1.027 -3.188 -2.027; H -0.577 -3.187 -2.789; H -2.753 -1.637 -1.021; H -3.331 -0.294 -2.037; H -2.705 -1.773 -2.794; H 0.862 -3.324 2.114; H -3.404 -0.490 2.105"}}}, "run_times": ["r²SCAN single point on a molecule, to choose its spin, in VASP, 2 runs (57 atoms): 161 to 178 s each on 16 vCPUs (AMD EPYC).", "rev-vdW-DF2 relaxation of a crystal and its cell in VASP (228 atoms): 3,589 s on 32 vCPUs (AMD EPYC).", "single points on a crystal, up to r²SCAN+rVV10, in VASP (228 atoms): 508 s on 32 vCPUs (Intel Xeon).", "single points on a crystal, up to PBE0, in VASP (228 atoms): 4,393 s on 32 vCPUs (AMD EPYC).", "rev-vdW-DF2 single point on a molecule in its crystal's shape, in VASP (57 atoms): 149 s on 16 vCPUs (AMD EPYC).", "a search of a molecule's shapes, with the learned potential OrbMol-v2 (57 atoms): 264 s on 8 vCPUs (Intel Xeon).", "rev-vdW-DF2 relaxation of a molecule in VASP, 2 runs (57 atoms): 2,020 to 2,281 s each on 16 vCPUs (AMD EPYC).", "single points on a molecule, up to r²SCAN+rVV10, in VASP (57 atoms): 484 s on 16 vCPUs (Intel Xeon).", "single points on a molecule, up to PBE0, in VASP (57 atoms): 345 s on 16 vCPUs (AMD EPYC)."]}